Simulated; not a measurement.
{"formula": "InTe", "space_group": "P-6m2", "property": "refractive index and optical absorption", "method": {"name": "r²SCAN+rVV10 by independent particles, moved to HSE06's gap, without excitons, local fields, phonons or spin–orbit coupling", "program": "dft", "known_error": "In our tests on 54 crystals with direct gaps over 1.2 eV, it missed the refractive index measured below the gap by 3% on average, while Abbe numbers were about a quarter too high, and absorption near the edge was often only half the measured."}, "notes": ["Local fields would lower the index and the absorption most for light polarised perpendicular to its layers. In our tests on four layered semiconductors, that index less the one within the layers was 0.2 to 0.6 too high, so a large birefringence may be half the real one, and a small one many times too small or of the wrong sign. If p, d or f levels of Te form a band edge, spin–orbit coupling mixes them, which can shrink the spread between polarisations.", "The onsets share the error of HSE06's gap. In our tests on 150 semiconductors to which it gave 1 to 4 eV, HSE06 missed the measured gap by 0.3 eV on average, and was up to about 1 eV too narrow in ionic ones.", "The remaining notes are on the crystal's structure and ground state.", "Without spin–orbit coupling, a narrow gap in r²SCAN+rVV10 of a compound of Sb, Te, Hg or Tl can be too wide as well as too narrow."], "caution": "Some of these results are doubtful; see the notes after them.", "structure": {"cell": {"a": 4.312, "c": 17.774}, "sites": [["In", "2g", 0, 0, 0.0782], ["In", "2h", "1/3", "2/3", 0.4218], ["Te", "2g", 0, 0, 0.3443], ["Te", "2i", "2/3", "1/3", 0.1558]], "relaxed_in": "r²SCAN+rVV10", "starting_structure": "a guess, made by putting other elements into another crystal's structure, and relaxing or resizing it with learned potentials"}, "values": {"refractive_index_at_long_wavelengths": 2.99, "electronic_permittivity": 8.96, "refractive_index_at_589_nm": 3.48, "refractive_index_at_589_nm_by_polarisation": {"across c": 3.45, "along c": 3.53}, "birefringence_at_long_wavelengths": 0.128, "birefringence_at_589_nm": 0.074, "abbe_number": null, "onset_of_direct_absorption_at_1_per_μm_eV": 1.27, "onset_above_band_gap_eV": 0.26, "onset_of_direct_absorption_at_10_per_μm_eV": 2.69, "direct_absorption_at_589_nm_per_μm": 2.5, "efficiency_of_an_ideal_solar_cell_0.5_μm_thick_by_direct_absorption_percent": 24.0}, "ground_state": {"method": "r²SCAN+rVV10", "program": "dft", "energy_above_hull_meV_per_atom": 0, "magnetic_order": "none"}, "notes_on_the_results": {"notes": ["Every transition is moved up by 0.27 eV, which makes the least direct gap 1.02 eV, as in HSE06. That is also its band gap.", "The transition across r²SCAN+rVV10's least direct gap, at Γ, is allowed: its Kane energy 2|p|²/m is 3.05 eV, as a mean over polarisations (0.00 across c and 9.2 along c).", "Some polarisation reaches 1 per μm at 1.04 eV, and at 2.10 eV all of them do, a spread of 1.06 eV. By axis, it is first reached at 2.10 eV across c and 1.04 eV along c.", "Up to 8 eV, the mean ε₂, smoothed, has peaks of 19 at 4.0 eV and 11 at 5.9 eV.", "Light of 589 nm lies above the direct gap, so the index there is the real part of a complex one, which we haven't tested and which can change fast with the wavelength. The mean index rises by 0.5172 from 656 to 486 nm, for an Abbe number of 4.8, which doesn't count, since the crystal absorbs at or near those wavelengths.", "Sunlight (AM1.5G) offers 47.3 mA/cm² above the band gap of 1.02 eV, of which a film 500 nm thick on a mirror, with no reflection at its front, absorbs 36.3. With only the radiative loss of a perfect absorber with that gap, a film's efficiency would be 24.0%.", "Spin–orbit coupling, which is left out, narrows the least direct gap by 0.11 eV, and may move the onsets by as much."]}, "run_times": {"this_property": ["HSE06 single point with band energies (8 atoms, 98 k-points, bands at 4 k-points): 58 s on 16 vCPUs (AMD EPYC).", "r²SCAN+rVV10 single point with independent-particle optics, 2 runs (8 atoms, 128 k-points): 20 s (1 k-point for the optics, 15 empty bands) and 5.9 min (49 empty bands) on 4 vCPUs (AMD EPYC).", "Together these used 40 vCPU-minutes."]}}